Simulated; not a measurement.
{"formula": "ThS2", "space_group": "Pnma", "property": "relaxed structure and ground state", "method": {"name": "r²SCAN", "program": "dft", "spin_orbit_shift_from": {"band gap": "r²SCAN+SOC", "formation energy": "r²SCAN+SOC"}, "in_general": "The crystal is relaxed with density functional theory in a plane-wave PAW code, using r²SCAN, a meta-GGA functional, with spin. DFT starts from a learned potential's guess (PET-MAD or PET-OMat) where that lies near the starting structure, and from the starting structure too where the guess goes far. A few collinear magnetic orders are tried wherever a moment survives, and the relaxation keeps the starting symmetry unless such an order lowers it. All this is at 0 K, for perfectly ordered crystals, without zero-point energy, spin–orbit coupling, a Hubbard U or long-range dispersion forces."}, "notes": ["Thorium has no stable isotope, so this crystal is radioactive."], "values": {"volume_Å3_per_atom": 22.63, "density_g_per_cm3": 7.24, "formation_energy_eV_per_atom": -2.302, "cohesive_energy_eV_per_atom": 6.25, "band_gap_eV": 1.42, "least_direct_gap_eV": 1.42, "formation_energy_with_spin_orbit_eV_per_atom": -2.299, "band_gap_with_spin_orbit_eV": 1.35, "magnetic_order": "none"}, "structure": {"cell": {"a": 7.287, "b": 4.31, "c": 8.648}, "sites": [["Th", "4c", 0.2499, 0.25, 0.1163], ["S", "4c", 0.3605, 0.25, 0.4287], ["S", "4c", 0.4729, 0.25, 0.8354]], "relaxed_in": "r²SCAN", "starting_structure": "a measured one from the Crystallography Open Database", "before_relaxation": {"space_group": "Pnma", "cell": {"a": 7.267, "b": 4.273, "c": 8.615}, "sites": [["Th", "4c", 0.2474, 0.25, 0.1198], ["S", "4c", 0.3597, 0.25, 0.4302], ["S", "4c", 0.4703, 0.25, 0.8338]]}}, "measured": ["Measured at an unlisted temperature: a = 7.267 Å, b = 4.273 Å and c = 8.615 Å (Zeitschrift für Naturforschung A 39, 778, 1984; COD 7222862). The relaxed volume is 1.5% larger. In the measured cell, the relaxed fractional coordinates put every atom within 0.04 Å of its measured place."], "notes_on_the_results": {"notes": ["Relaxed ThS₂: space group Pnma, 12 atoms in the primitive cell, 22.63 Å³ per atom, 7.24 g/cm³", "Neighbours: Th has 9 S at 2.82 to 3.30 Å. S1 has 4 Th (3 at 2.82 and 1 at 2.86 Å). S2 has 5 Th (1 at 2.92, 2 at 2.98 and 2 at 3.30 Å).", "Formation energy: −2.302 eV per atom, from fcc Th (space group Fm-3m) and orthorhombic S₈ (space group Fddd).", "Cohesive energy: 6.25 eV per atom, from free atoms. The elements' own are Th 5.94, S 2.95. Th's measured enthalpy of sublimation is 6.2 eV (the OECD NEA's Chemical Thermodynamics). The method's error in an element's own can carry over to a compound's. The calculated values leave out spin–orbit coupling, which lowers the cohesive energy of this crystal by 0.02 eV per atom, to 6.23. That estimate combines the change in its formation energy with those in the elements' own cohesive energies.", "Magnetism: no moments survive from a start with parallel spins.", "Band gap (r²SCAN): 1.42 eV, direct, at Γ.", "Band gap in r²SCAN, with spin–orbit coupling: 1.35 eV, against 1.42 eV without it. With it the gap is direct, or nearly so.", "In r²SCAN the coupling raises the formation energy by 0.003 eV per atom, to −2.299."]}, "run_times": {"this_calculation": ["r²SCAN single point, 3 runs (12 atoms): from 7 s (24 k-points) to 14 s (32 k-points, spin-polarised) on 4 vCPUs (AMD EPYC), summing to 34 s.", "r²SCAN relaxation (12 atoms, 32 k-points, 5 steps): 11 s on 4 vCPUs (AMD EPYC).", "r²SCAN single point with band energies (12 atoms, 32 k-points, bands at 69 k-points): 9 s on 16 vCPUs (AMD EPYC).", "r²SCAN single point with band energies (12 atoms, 32 k-points, bands at 14 k-points): 11 s on 4 vCPUs (AMD EPYC).", "r²SCAN+SOC single point with band energies (12 atoms, 24 k-points, bands at 13 k-points): 9 s on 16 vCPUs (AMD EPYC).", "Together these used 8.5 vCPU-minutes."]}}